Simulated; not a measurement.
{"formula": "CsNaTiSe3", "space_group": "Cmcm", "property": "Bader charges", "method": {"name": "r²SCAN+rVV10, with Bader's analysis of the density", "program": "our DFT code", "known_error": "In our tests on over 100 crystals, our DFT code's and VASP's mean charges of an element differed by 0.01 e in the median, and by about 0.3 e at most, in perchlorates, where our DFT code's match a calculation with all the electrons."}, "notes": ["Sites are numbered by element in the order of the structure's list, and are given only where an element's atoms differ by 0.05 e or more.", "A Bader charge is not an oxidation state: in a salt it's usually smaller, and in an alloy it also counts how the atoms share the space.", "Our own script averages the atoms' charges, and gives any maximum of the density on a bond between two like atoms of a non-metal or metalloid to those atoms.", "The remaining notes are on the crystal's structure and ground state.", "The gap in r²SCAN+rVV10 is typically 20 to 30% too narrow, by our tests."], "structure": {"cell": {"a": 7.494, "b": 13.447, "c": 7.095}, "sites": [["Cs", "4c", 0, 0.2551, 0.25], ["Na", "4c", 0, 0.569, 0.25], ["Ti", "4c", 0, 0.9481, 0.25], ["Se", "4c", 0, 0.7763, 0.25], ["Se", "8e", 0.2245, 0, 0]], "relaxed_in": "r²SCAN+rVV10", "starting_structure": "a calculated one, made by putting other elements into a structure from the Materials Project or the Crystallography Open Database and relaxing it with the learned potential PET-OMat"}, "values": {"mean_charges_e": {"Cs": 0.81, "Na": 0.85, "Ti": 1.72, "Se": -1.12}, "charges_of_unlike_sites_e": {"Se1": -1.07, "Se2": -1.15}, "mean_basin_volumes_Å3": {"Cs": 39.6, "Na": 9.6, "Ti": 10.5, "Se": 39.7}}, "ground_state": {"method": "r²SCAN+rVV10", "program": "our DFT code", "energy_above_hull_meV_per_atom": 11, "magnetic_order": "none"}, "run_times": {"this_property": ["Our DFT code, r²SCAN+rVV10 single point with Bader charges (12 atoms, 120 k-points): 47 s on 4 vCPUs (Intel Xeon)."]}}